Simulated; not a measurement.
{"formula": "SrZrRh2", "space_group": "P4/mmm", "property": "plasma frequency and Fermi velocity", "method": {"name": "r²SCAN", "program": "The DFT code and BoltzTraP2 26.3.1", "known_error": "In our tests on 28 metals, its plasma frequencies missed the measured ones by 13% in the median and were mostly too high, most of all in the magnets Fe and FeSn, at 1.7 and 2.6 times the measured."}, "notes": ["BoltzTraP2 interpolated the bands from 228 irreducible k-points. The sums over the Fermi surface are at 300 K, without spin–orbit coupling. The plasma frequency is Drude's, unscreened. All electrons are taken to have one mean free path λ, which isn't calculated. Correlations that make electrons heavier are left out."], "values": {"plasma_frequency_eV": 4.1, "rms_fermi_velocity_1e5_m_per_s": 6.38, "resistivity_times_mean_free_path_1e-16_ohm_m2": 19.5, "lowest_plasma_frequency_eV": 4.0, "highest_plasma_frequency_eV": 4.29, "resistivity_times_mean_free_path_along_best_axis_1e-16_ohm_m2": 17.5, "resistivity_times_mean_free_path_along_worst_axis_1e-16_ohm_m2": 20.6}, "structure": {"cell": {"a": 3.313, "c": 7.4}, "sites": [["Sr", "1a", 0, 0, 0], ["Zr", "1b", 0, 0, 0.5], ["Rh", "2h", 0.5, 0.5, 0.2996]], "relaxed_in": "r²SCAN", "starting_structure": "a calculated one from the Alexandria database"}, "ground_state": {"method": "r²SCAN", "program": "dft", "energy_above_hull_meV_per_atom": 48, "magnetic_order": "none"}, "notes_on_the_results": {"notes": ["The plasma frequency is 4.00 eV in the ab plane and 4.29 along c, with a root mean square of 4.10. On their own k-mesh, these sums have 0.32 states per eV and atom at the Fermi level.", "The resistivity times λ is 20.6 × 10⁻¹⁶ Ω m² in the ab plane and 17.5 along c, with a harmonic mean of 19.5."]}, "run_times": {"this_property": ["r²SCAN single point with band energies, 3 runs (4 atoms, 576 k-points): from 7 s (bands at 105 k-points) to 11 s (bands at 320 k-points) on 4 vCPUs (AMD EPYC), summing to 25 s.", "BoltzTraP2, band interpolation and Boltzmann transport, 2 runs (4 atoms, 6 bands): 8 s (105 irreducible k-points) and 8 s (228 irreducible k-points) on 4 vCPUs (AMD EPYC).", "Together these used 2.7 vCPU-minutes."]}}